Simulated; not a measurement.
{"formula": "YbPtZn", "space_group": "Pnma", "property": "plasma frequency and Fermi velocity", "method": {"name": "r²SCAN", "program": "The DFT code and BoltzTraP2 26.3.1", "known_error": "In our tests on 28 metals, its plasma frequencies missed the measured ones by 13% in the median and were mostly too high, most of all in the magnets Fe and FeSn, at 1.7 and 2.6 times the measured."}, "notes": ["BoltzTraP2 interpolated the bands from 1050 irreducible k-points. The sums over the Fermi surface are at 300 K, without spin–orbit coupling. The plasma frequency is Drude's, unscreened. All electrons are taken to have one mean free path λ, which isn't calculated. Correlations that make electrons heavier are left out.", "The remaining notes are on the crystal's structure and ground state.", "r²SCAN binds trivalent Yb too weakly, by about 0.6 eV for each Yb atom beyond its usual error, and divalent YbCl₂ by 0.4, in our tests against measurement. It also puts Yb's filled 4f levels too high, which narrows the gap of a compound of divalent Yb or closes it."], "caution": "The crystal's structure or ground state is in some doubt; see the notes after the results.", "values": {"plasma_frequency_eV": 3.42, "rms_fermi_velocity_1e5_m_per_s": 3.65, "resistivity_times_mean_free_path_1e-16_ohm_m2": 16.4, "lowest_plasma_frequency_eV": 3.02, "highest_plasma_frequency_eV": 3.77, "resistivity_times_mean_free_path_along_best_axis_1e-16_ohm_m2": 13.4, "resistivity_times_mean_free_path_along_worst_axis_1e-16_ohm_m2": 20.0}, "structure": {"cell": {"a": 6.936, "b": 4.197, "c": 7.872}, "sites": [["Yb", "4c", 0.0243, 0.25, 0.1879], ["Pt", "4c", 0.2716, 0.25, 0.8862], ["Zn", "4c", 0.1522, 0.25, 0.5704]], "relaxed_in": "r²SCAN", "starting_structure": "a calculated one from the Materials Project"}, "ground_state": {"method": "r²SCAN", "program": "dft", "energy_above_hull_meV_per_atom": 0, "magnetic_order": "none"}, "notes_on_the_results": {"notes": ["The plasma frequency is 3.77 eV along b, 3.42 along a and 3.02 along c, with a root mean square of 3.42. On their own k-mesh, these sums have 0.64 states per eV and atom at the Fermi level.", "The resistivity times λ is 13.4 × 10⁻¹⁶ Ω m² along b, 17.0 along a and 20.0 along c, with a harmonic mean of 16.4.", "The remaining notes are on the crystal's structure and ground state.", "Spin–orbit coupling takes the ground state's density of states at the Fermi level from 0.65 to 1.42 per eV per atom. So large a change may come from a sharp peak, and is then unreliable."]}, "run_times": {"this_property": ["r²SCAN single point with band energies, 8 runs (12 atoms, 224 k-points): from 13 s (bands at 69 k-points) to 32 s (bands at 320 k-points) on 16 vCPUs (AMD EPYC), summing to 3.4 min.", "BoltzTraP2, band interpolation and Boltzmann transport, 4 runs (12 atoms, 34 bands): from 12 s (164 irreducible k-points) to 20 s (1,050 irreducible k-points) on 4 vCPUs (Intel Xeon), summing to 63 s.", "Together these used 59 vCPU-minutes."]}}